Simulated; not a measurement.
{"formula": "LiZrNiGa", "space_group": "F-43m", "property": "spin–orbit splittings at the band edges", "method": {"name": "r²SCAN with spin–orbit coupling", "program": "dft", "known_error": "In our tests on 11 semiconductors with no atom heavier than tellurium, r²SCAN's split-off energies were typically 5% under the measured ones (in Carrier and Wei, arXiv:cond-mat/0403409), while its gaps are usually too narrow, and its spin splittings have had only one test against measurement (Sakano et al., arXiv:1205.3005)."}, "notes": ["The bands, and so the gap, were made self-consistent with spin–orbit coupling, with no atom moved.", "Coordinates of k are in the reciprocal axes of the conventional cell.", "The remaining notes are on the crystal's structure and ground state.", "In an intermetallic compound, boride, carbide or silicide of a transition metal, the gap in r²SCAN can be too wide as well as too narrow."], "values": {"r²SCAN_gap_without_the_coupling_eV": 1.02, "r²SCAN_gap_with_the_coupling_eV": 0.98, "valence_top_at": "W", "conduction_bottom_at": "near k = (0.89, 0, 0)", "valence_spin_splitting_meV": 79, "conduction_spin_splitting_meV": 0}, "structure": {"cell": {"a": 6.077}, "sites": [["Li", "4a", 0, 0, 0], ["Zr", "4c", 0.25, 0.25, 0.25], ["Ni", "4b", 0.5, 0.5, 0.5], ["Ga", "4d", 0.75, 0.75, 0.75]], "relaxed_in": "r²SCAN", "starting_structure": "a calculated one from the Alexandria database"}, "ground_state": {"method": "r²SCAN", "program": "dft", "energy_above_hull_meV_per_atom": 0, "magnetic_order": "none"}, "notes_on_the_results": {"notes": ["Without the coupling, neither edge is a threefold level that lies clear of the other bands, so no split-off energy is given.", "Spins at the valence edge: the band's two branches lie 79 meV apart. The edge is a valley away from the k-points at which time reversal makes them meet, so it has no linear coefficient. Of such points the band comes nearest to the edge at L, 162 meV lower, near which its branches part by 2αk, with α of 0.07 eV Å across [1 1 1] and next to nothing along it.", "Spins at the conduction edge: the band's two branches lie within 1 meV of each other. The edge lies 0.115 Å⁻¹ from X, where time reversal makes them meet, and 1.7 meV lower than the band there. That is more than the splitting, so the edge has been moved by something else, and no linear coefficient describes it."]}, "run_times": {"this_property": ["r²SCAN+SOC single point with band energies (4 atoms, 6×6×6 k-mesh, with a search for the band edges over many further k-points): 16 s on 4 vCPUs (Intel Xeon)."]}}